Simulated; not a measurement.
{"formula": "Sc6AsSe3S2", "space_group": "C2/m", "property": "relaxed structure and formation energy", "method": {"name": "r²SCAN", "program": "dft", "known_error": "On compounds other than oxides and halides in our tests, it missed measured formation enthalpies by 0.06 eV per atom and volumes by 1.6% on average. Its competing phases and elements may have used any of our builds. Put on one zero, their energies agreed within 0.13 meV per atom in nine of ten, but about one magnetic run in fifty ended in another state."}, "notes": ["A learned potential took the relaxation's first steps, and DFT finished it. No distortion of lower symmetry was looked for, except any that an order of spins or orbitals brings, so the crystal may be unstable against one.", "The hull is built from a list of measured and predicted phases of these elements, in the same method. Most of those were relaxed by a learned potential and then loosely by DFT, which in a few left the potential's cell as it was.", "In our tests the cohesive energies of 22 transition metals missed by 0.4 eV per atom on average, and a compound carries its elements' errors in proportion.", "The states at the Fermi level are averaged over about 0.1 eV.", "A label such as Sc1 counts that element's sites, in the structure's order.", "The formation energy is relative to hcp Sc (ferromagnetic in r²SCAN, unlike the real metal; the moments lower that metal by about 40 meV per Sc atom), black As (not its usual form), trigonal Se and orthorhombic S₈.", "Our list of phases has no other structure of this formula, so none was compared."], "structure": {"cell": {"a": 6.562, "b": 11.371, "c": 6.65, "beta": 109.21}, "sites": [["Sc", "4i", 0.2666, 0, 0.7744], ["Sc", "8j", 0.246, 0.1703, 0.2254], ["As", "2a", 0, 0, 0], ["Se", "2d", 0, 0.5, 0.5], ["Se", "4h", 0, 0.1653, 0.5], ["S", "4g", 0, 0.3331, 0]], "relaxed_in": "r²SCAN", "before_relaxation": {"source": "a calculated one from the Alexandria database", "space_group": "C2/m", "cell": {"a": 6.576, "b": 11.394, "c": 6.672, "beta": 109.18}, "sites": [["Sc", "4i", 0.267, 0, 0.7745], ["Sc", "8j", 0.2463, 0.1707, 0.2257], ["As", "2a", 0, 0, 0], ["Se", "2d", 0, 0.5, 0.5], ["Se", "4h", 0, 0.165, 0.5], ["S", "4g", 0, 0.3331, 0]]}}, "values": {"formation_energy_eV_per_atom": -1.902, "energy_above_hull_meV_per_atom": 32, "cohesive_energy_eV_per_atom": 5.28, "band_gap_eV": 0.0, "states_at_fermi_level_per_eV_per_atom": 0.47, "unenhanced_sommerfeld_coefficient_mJ_per_K2_per_mol_of_atoms": 1.1, "density_g_per_cm3": 4.58, "volume_Å3_per_atom": 19.52, "magnetic_order": "none", "dimensions_of_bonding": 3, "is_polar": false, "nearest_neighbours_Å": {"Sc–S": 2.58, "Sc–As": 2.65, "Sc–Se": 2.74}, "neighbours": {"Sc1": "2 S at 2.59 Å, 1 As at 2.65 Å, 3 Se (1 at 2.74 and 2 at 2.80 Å) and 3 Sc (1 at 3.51 and 2 at 3.61 Å) [ScS₂AsSe₃ octahedron, angles 84 to 94°]", "Sc2": "2 S at 2.58 and 2.59 Å, 1 As at 2.65 Å, 3 Se (1 at 2.76, 1 at 2.80 and 1 at 2.81 Å) and 3 Sc (1 at 3.52 and 2 at 3.61 Å) [ScS₂AsSe₃ octahedron, angles 85 to 94°]", "As": "6 Sc at 2.65 Å", "Se1": "6 Sc (2 at 2.74 and 4 at 2.80 Å)", "Se2": "6 Sc (2 at 2.76, 2 at 2.80 and 2 at 2.81 Å)", "S": "6 Sc (2 at 2.58 and 4 at 2.59 Å)"}, "lowest_mixture_of_other_formulas": [{"formula": "Sc2SeS", "space_group": "P6_3/mmc", "share_of_atoms": 0.667, "formation_energy_eV_per_atom": -2.017, "structure_is_by_analogy": true}, {"formula": "Sc2AsSe", "space_group": "P6_3/mmc", "share_of_atoms": 0.333, "formation_energy_eV_per_atom": -1.767, "structure_is_from": "Alexandria"}], "energy_above_that_mixture_meV_per_atom": 32}, "notes_on_the_results": {"notes": ["Through its 1 As, 3 Se and 2 S, each Sc shares edges with 12 Sc, and corners with 6 Sc (Sc–S/As/Se–Sc 178 to 180°).", "No lower state came from starting with parallel spins."]}, "run_times": {"relaxation_and_ground_state": ["The learned potential PET-MAD, first guess at the structure, which DFT may not use (12 atoms): 14 s on 4 vCPUs (AMD EPYC).", "r²SCAN single point, 2 runs (12 atoms): 16 s (36 k-points, spin-polarised) and 19 s (135 k-points, light settings) on 4 vCPUs (AMD EPYC).", "r²SCAN single point, 3 runs (12 atoms): from 8 s (135 k-points, spin-polarised, light settings) to 15 s (448 k-points) on 16 vCPUs (AMD EPYC), summing to 35 s.", "r²SCAN relaxation (12 atoms, 192 k-points, 5 steps): 17 s on 16 vCPUs (AMD EPYC).", "r²SCAN single point with band energies (12 atoms, 192 k-points, bands at 282 k-points): 20 s on 16 vCPUs (AMD EPYC).", "Together these used 22 vCPU-minutes."]}}